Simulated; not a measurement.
{"formula": "MgGa2Se4", "space_group": "I-4", "property": "electronic permittivity and Born charges", "method": {"name": "HSE06 perturbation theory, with the ions held, on the structure from r²SCAN+rVV10", "program": "dft", "known_error": "In our tests of HSE06 on 19 crystals without moments, the electronic permittivity was typically 2% from the measured one, and at worst 35% too low."}, "notes": ["The indices and the reflectance, at normal incidence, hold well below the gap and above the vibrations, and the polarisability is by Clausius and Mossotti's relation. A single permittivity is a mean over directions, and the single index and the reflectance follow from the mean electronic permittivity. The principal indices are listed lowest first, and the birefringence is their spread.", "Tensors have x along a and y in the plane of a and b, and a Born tensor is that of the atom at its site's listed position, with a row for each direction of the field. An element's sites are numbered in the structure's order.", "The structure's stability wasn't tested in HSE06.", "The remaining notes are on the crystal's structure and ground state.", "The gap in r²SCAN+rVV10 is typically 20 to 30% too narrow, by our tests."], "caution": "The crystal's structure or ground state is in some doubt; see the notes after the results.", "values": {"electronic_permittivity": 5.75, "refractive_index": 2.4, "principal_refractive_indices": [2.379, 2.379, 2.436], "birefringence": 0.057, "reflectance_below_the_gap": 0.169, "electronic_polarisability_Å3_per_formula_unit": 25.7, "electronic_permittivity_tensor": [[5.66, 0, 0], [0, 5.66, 0], [0, 0, 5.94]], "born_charges_e": [{"site": "Mg", "mean": 2.03, "tensor": [[2.15, -0.34, 0], [0.34, 2.15, 0], [0, 0, 1.8]]}, {"site": "Ga1", "mean": 2.62, "tensor": [[2.51, 0.62, 0], [-0.62, 2.51, 0], [0, 0, 2.83]]}, {"site": "Ga2", "mean": 2.57, "tensor": [[2.46, -0.44, 0], [0.44, 2.46, 0], [0, 0, 2.8]]}, {"site": "Se", "mean": -1.81, "tensor": [[-1.96, -0.25, -0.52], [-0.33, -1.6, 0.32], [-0.52, 0.3, -1.86]]}]}, "measured": ["Measured: size of the birefringence 0.048 (at 546 nm, polarizing microscope with Berek compensator)."], "structure": {"cell": {"a": 5.719, "c": 10.741}, "sites": [["Mg", "2a", 0, 0, 0], ["Ga", "2b", 0, 0, 0.5], ["Ga", "2c", 0, 0.5, 0.25], ["Se", "8g", 0.2308, 0.2445, 0.6357]], "relaxed_in": "r²SCAN+rVV10", "starting_structure": "a calculated one, made by putting other elements into a structure from the Materials Project or the Crystallography Open Database and relaxing it with the learned potential PET-OMat"}, "ground_state": {"method": "r²SCAN+rVV10", "program": "dft", "energy_above_hull_meV_per_atom": 0, "magnetic_order": "none"}, "notes_on_the_results": {"notes": ["The remaining notes are on the crystal's structure and ground state.", "Learned potentials relaxed some other structures of this formula and put them higher, and DFT didn't calculate them, so one may still be lower."]}, "run_times": {"this_property": ["HSE06 single point (7 atoms, 3×3×3 k-mesh): 11 s on 16 vCPUs (AMD EPYC).", "HSE06 DFPT permittivity and Born charges with their ground state (7 atoms, 3×3×3 k-mesh, further k-points of its own for the field's response): 2.1 min on 16 vCPUs (AMD EPYC).", "Together these used 36 vCPU-minutes."]}}